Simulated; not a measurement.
{"formula": "Fe5Ge", "space_group": "Cmmm", "property": "magnetic ground state among collinear orders", "method": {"name": "r²SCAN", "program": "dft", "known_error": "On metals of V to Ni other than oxides and halides in our tests, it told rightly whether a magnet has a net moment or is an antiferromagnet in 82 of 96, made strong magnets' net moments 14% too large on average, and gave moments to 13 of 22 that have no magnetic order. Its competing phases and elements may have used one too. Put on one zero, their energies agreed within 0.13 meV per atom in nine of ten, but about one magnetic run in fifty ended in another state."}, "notes": ["The moments are spins alone, and a site's is that within a sphere whose radius is about 0.4 of its atom's shortest bond.", "A label such as Fe1 counts that element's sites, in the structure's order.", "Moments that are too large can reverse the polarisation's sign, as they do in iron.", "r²SCAN puts the magnetic metals Cr, Fe and Co too low in energy beside many of their compounds, so one that has been made can seem unstable, most of all where that element is among its competing phases.", "In our tests r²SCAN made most magnetic metals' net moments too large, a few by over half. A weak moment can be several times too large, and even a large one may not be real."], "caution": "Some of these results are doubtful; see the notes after them.", "structure": {"cell": {"a": 3.95, "b": 11.729, "c": 3.133}, "sites": [["Fe", "2a", 0, 0, 0], ["Fe", "4i", 0, 0.3305, 0], ["Fe", "4j", 0, 0.1638, 0.5], ["Ge", "2c", 0.5, 0, 0.5]], "relaxed_in": "r²SCAN", "starting_structure": "a calculated one from the Alexandria database"}, "values": {"magnetic_order": "ferromagnetic", "kind_of_order_is_decided_in_this_method": true, "net_moment_μB_per_formula_unit": 13.09, "magnetisation_T": 2.1, "site_moments_μB": {"Fe1": 2.56, "Fe2": 2.79, "Fe3": 2.8, "Ge": -0.11}, "spin_polarisation_at_fermi_level_percent": -42, "list_of_orders": [{"order": "parallel spins", "energy_meV_per_magnetic_atom": 0}, {"order": "spins opposed in half of the Fe1–Fe3 pairs at 2.48 Å, none of the Fe2–Fe3 pairs at 2.51 Å, none at 2.52 Å and all of the Fe2–Fe2 pairs at 3.98 Å", "energy_meV_per_magnetic_atom": 76}, {"order": "spins opposed in none of the Fe1–Fe3 pairs at 2.48 Å, none of the Fe2–Fe3 pairs at 2.51 Å, half at 2.52 Å and all of the Fe2–Fe2 pairs at 3.98 Å", "energy_meV_per_magnetic_atom": 126}, {"order": "spins opposed in all of the Fe1–Fe3 pairs at 2.48 Å, none of the Fe2–Fe3 pairs at 2.51 Å, none at 2.52 Å and none of the Fe2–Fe2 pairs at 3.98 Å", "energy_meV_per_magnetic_atom": 149}]}, "ground_state": {"method": "r²SCAN", "program": "dft", "energy_above_hull_meV_per_atom": 30}, "notes_on_the_results": {"notes": ["By their coarse meshes of k-points, the list's energies can be several meV off.", "The polarisation is averaged over about 0.1 eV, and is negative since it favours the minority spin.", "Another structure of this formula, one from OQMD in space group P-3m1, lies 22 meV per atom below the crystal.", "This is the lowest state found from 29 collinear starts. The list's distances and energies, per Fe, are from rougher runs with fewer k-points, on the structure relaxed from parallel spins. With the two compared states relaxed and with the full k-points, the best other state lies 71 meV per Fe higher. The list leaves out further states, from +139 up."]}}